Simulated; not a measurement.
{"material": "amorphous B₀.₅Si₀.₅O₁.₀₇N₀.₄₆ on GaN", "family": "amorphous insulators on GaN and silicon carbide", "design": {"channel": "GaN", "host": "B", "guest": "Si", "share": 0.5, "nitrogen": 0.3}, "what": "one periodic stack of amorphous B₀.₅Si₀.₅O₁.₀₇N₀.₄₆ and GaN(0001), with two interfaces", "formula": "Ga120B27H18N147O63Si27", "method": "Quenched from the melt with the learned potential PET-MAD, and partly relaxed in r²SCAN with the channel's inner planes held. The barriers use this stack's line-up, HSE06 edges for the channel, and dielectric-dependent PBE0 edges for the vibrating glass. The channel is two mirrored halves, whose backs are capped with hydrogen and face each other across a gap.", "check_against_measurements": {"summary": "Barriers for holes were compared with 18 photoemission values from three groups, mostly of simple oxides on GaN. A change of insulator within one group's values was 0.63 eV off, against 1.03 eV for predicting no change, but among the metal oxides alone it was hardly better than predicting no change. Barriers for electrons failed the same check (1.6 eV off, no better than no change), and oxynitrides, the interface's own dipole and the other properties are unchecked.", "properties": {"barrier for holes": {"bar": "missed, with an error in a change of 0.63 eV, where 0.5 was allowed and predicting no change gives 1.03", "least_change_taken_as_resolved": "0.65 eV"}}, "failed": {"barrier for electrons": "an error in a change of 1.63 eV, against a bar of 0.50 and 1.60 for predicting no change"}}, "known_limit": "Against 12 measured cases on GaN and SiC, ten of this method's conduction edges were within about 0.8 eV, as often high as low. MgO's was about 3 eV too low, and that of an oxide of Al and Ti 1.5 eV too high. So a change in the barrier for electrons between insulators was no better than predicting none.", "caveats": ["By our own rule, a cell is partly crystallised if its cations' strongest Bragg peak is over half a perfect crystal's. Glassy ones have 0.15 to 0.4 of it, and some lie between.", "The hybrid's gaps of these glasses can miss those of real films by about 2 eV either way. Silica's is 9.9 eV against a measured 8.9 (Afanas'ev and Stesmans, 2000), and MgO's barriers on GaN are 2.3 eV for holes and 0.1 for electrons, against a measured 1.2 and 2.8 (Supardan and colleagues, 2019)."], "against_photoemission": "This very pair wasn't compared. In the check's SiO₂ on GaN, the barrier for holes is within 0.1 eV of the median of 2 series of measurements (whose values span 1.2 eV). Nitrogen moves the valence edge, and this design may miss by another amount.", "quench_ps": 13.8, "partly_crystallised": false, "strongest_bragg_peak_of_the_cations": 0.165, "barriers_ev": {"electrons": null, "holes": null}, "r2scan_gap_at_one_k_point_ev": 0.01, "largest_force_left_ev_angstrom": 0.04, "structure_from_learned_potential": {"lattice_angstrom": [[9.567, 5.524, 0.0], [-9.567, 5.524, 0.0], [0.0, 0.0, 48.717]], "sites_fractional": [["Ga", 0.9972, 0.5009, 0.5734], ["Ga", 0.1577, 0.824, 0.5779], ["Ga", 0.9971, 0.0064, 0.5727], ["Ga", 0.1692, 0.3386, 0.573], ["Ga", 0.3291, 0.6629, 0.5754], ["Ga", 0.3286, 0.1666, 0.5777], ["Ga", 0.499, 0.5018, 0.5735], ["Ga", 0.6687, 0.8292, 0.5789], ["Ga", 0.4958, 0.998, 0.57], ["Ga", 0.6674, 0.3384, 0.5726], ["Ga", 0.8381, 0.6742, 0.5776], ["Ga", 0.8292, 0.1676, 0.5716], ["N", 0.1654, 0.6653, 0.5617], ["N", 0.3268, 0.9967, 0.5651], ["N", 0.1664, 0.1696, 0.5624], ["N", 0.332, 0.5014, 0.5605], ["N", 0.5013, 0.8317, 0.565], ["N", 0.4957, 0.3304, 0.5632], ["N", 0.6702, 0.6682, 0.5633], ["N", 0.8273, 0.9989, 0.5628], ["N", 0.6619, 0.1658, 0.5615], ["N", 0.8358, 0.5079, 0.5621], ["N", 0.0023, 0.8415, 0.5633], ["N", 0.9992, 0.3343, 0.5625], ["Ga", 0.1671, 0.667, 0.5219], ["Ga", 0.3303, 0.9993, 0.5226], ["Ga", 0.1673, 0.1671, 0.5218], ["Ga", 0.3334, 0.5005, 0.5212], ["Ga", 0.5006, 0.8312, 0.5224], ["Ga", 0.4986, 0.3328, 0.5223], ["Ga", 0.6682, 0.6674, 0.5228], ["Ga", 0.8319, 0.9983, 0.5219], ["Ga", 0.6664, 0.1672, 0.5207], ["Ga", 0.8344, 0.5025, 0.5218], ["Ga", 0.0002, 0.8333, 0.5226], ["Ga", 0.001, 0.3345, 0.5214], ["N", 0.0, 0.5, 0.5095], ["N", 0.1667, 0.8333, 0.5095], ["N", 0.0, 0.0, 0.5095], ["N", 0.1667, 0.3333, 0.5095], ["N", 0.3333, 0.6667, 0.5095], ["N", 0.3333, 0.1667, 0.5095], ["N", 0.5, 0.5, 0.5095], ["N", 0.6667, 0.8333, 0.5095], ["N", 0.5, 0.0, 0.5095], ["N", 0.6667, 0.3333, 0.5095], ["N", 0.8333, 0.6667, 0.5095], ["N", 0.8333, 0.1667, 0.5095], ["Ga", 0.0, 0.5, 0.4693], ["Ga", 0.1667, 0.8333, 0.4693], ["Ga", 0.0, 0.0, 0.4693], ["Ga", 0.1667, 0.3333, 0.4693], ["Ga", 0.3333, 0.6667, 0.4693], ["Ga", 0.3333, 0.1667, 0.4693], ["Ga", 0.5, 0.5, 0.4693], ["Ga", 0.6667, 0.8333, 0.4693], ["Ga", 0.5, 0.0, 0.4693], ["Ga", 0.6667, 0.3333, 0.4693], ["Ga", 0.8333, 0.6667, 0.4693], ["Ga", 0.8333, 0.1667, 0.4693], ["N", 0.1667, 0.6667, 0.4562], ["N", 0.3333, 1.0, 0.4562], ["N", 0.1667, 0.1667, 0.4562], ["N", 0.3333, 0.5, 0.4562], ["N", 0.5, 0.8333, 0.4562], ["N", 0.5, 0.3333, 0.4562], ["N", 0.6667, 0.6667, 0.4562], ["N", 0.8333, 1.0, 0.4562], ["N", 0.6667, 0.1667, 0.4562], ["N", 0.8333, 0.5, 0.4562], ["N", 0.0, 0.8333, 0.4562], ["N", 1.0, 0.3333, 0.4562], ["Ga", 0.1667, 0.6667, 0.416], ["Ga", 0.3333, 1.0, 0.416], ["Ga", 0.1667, 0.1667, 0.416], ["Ga", 0.3333, 0.5, 0.416], ["Ga", 0.5, 0.8333, 0.416], ["Ga", 0.5, 0.3333, 0.416], ["Ga", 0.6667, 0.6667, 0.416], ["Ga", 0.8333, 1.0, 0.416], ["Ga", 0.6667, 0.1667, 0.416], ["Ga", 0.8333, 0.5, 0.416], ["Ga", 0.0, 0.8333, 0.416], ["Ga", 1.0, 0.3333, 0.416], ["N", 0.0, 0.5, 0.4029], ["N", 0.1667, 0.8333, 0.4029], ["N", 0.0, 0.0, 0.4029], ["N", 0.1667, 0.3333, 0.4029], ["N", 0.3333, 0.6667, 0.4029], ["N", 0.3333, 0.1667, 0.4029], ["N", 0.5, 0.5, 0.4029], ["N", 0.6667, 0.8333, 0.4029], ["N", 0.5, 0.0, 0.4029], ["N", 0.6667, 0.3333, 0.4029], ["N", 0.8333, 0.6667, 0.4029], ["N", 0.8333, 0.1667, 0.4029], ["Ga", 0.0, 0.5, 0.3627], ["Ga", 0.1667, 0.8333, 0.3627], ["Ga", 0.0, 0.0, 0.3627], ["Ga", 0.1667, 0.3333, 0.3627], ["Ga", 0.3333, 0.6667, 0.3627], ["Ga", 0.3333, 0.1667, 0.3627], ["Ga", 0.5, 0.5, 0.3627], ["Ga", 0.6667, 0.8333, 0.3627], ["Ga", 0.5, 0.0, 0.3627], ["Ga", 0.6667, 0.3333, 0.3627], ["Ga", 0.8333, 0.6667, 0.3627], ["Ga", 0.8333, 0.1667, 0.3627], ["N", 0.1667, 0.6667, 0.3495], ["N", 0.3333, 1.0, 0.3495], ["N", 0.1667, 0.1667, 0.3495], ["N", 0.3333, 0.5, 0.3495], ["N", 0.5, 0.8333, 0.3495], ["N", 0.5, 0.3333, 0.3495], ["N", 0.6667, 0.6667, 0.3495], ["N", 0.8333, 1.0, 0.3495], ["N", 0.6667, 0.1667, 0.3495], ["N", 0.8333, 0.5, 0.3495], ["N", 0.0, 0.8333, 0.3495], ["N", 1.0, 0.3333, 0.3495], ["H", 0.3333, 1.0, 0.3286], ["H", 0.1667, 0.1667, 0.3286], ["H", 0.3333, 0.5, 0.3286], ["H", 0.5, 0.8333, 0.3286], ["H", 0.6667, 0.6667, 0.3286], ["H", 0.6667, 0.1667, 0.3286], ["H", 0.8333, 0.5, 0.3286], ["H", 0.0, 0.8333, 0.3286], ["H", 1.0, 0.3333, 0.3286], ["Ga", 0.9978, 0.4812, 0.9971], ["Ga", 0.1668, 0.8312, 0.9998], ["Ga", 0.002, 0.9976, 0.0022], ["Ga", 0.1624, 0.3184, 0.0037], ["Ga", 0.3301, 0.6588, 0.0042], ["Ga", 0.3435, 0.1612, 0.0029], ["Ga", 0.4931, 0.4949, 0.9999], ["Ga", 0.6677, 0.8274, 0.0028], ["Ga", 0.4994, 0.9834, 0.9975], ["Ga", 0.6654, 0.3329, 0.0014], ["Ga", 0.8258, 0.659, 0.9991], ["Ga", 0.8384, 0.1676, 0.0053], ["N", 0.1589, 0.6581, 0.0108], ["N", 0.34, 0.993, 0.0129], ["N", 0.1739, 0.1546, 0.0141], ["N", 0.3261, 0.4892, 0.0144], ["N", 0.5001, 0.8266, 0.0148], ["N", 0.5011, 0.3323, 0.0134], ["N", 0.6618, 0.657, 0.014], ["N", 0.8368, 0.9989, 0.0134], ["N", 0.6641, 0.161, 0.0094], ["N", 0.8363, 0.4958, 0.0108], ["N", 0.9953, 0.8264, 0.0117], ["N", 0.0013, 0.3291, 0.0162], ["Ga", 0.1646, 0.6651, 0.053], ["Ga", 0.3344, 0.9985, 0.0536], ["Ga", 0.1677, 0.1652, 0.0547], ["Ga", 0.3333, 0.4988, 0.0545], ["Ga", 0.5002, 0.8334, 0.0544], ["Ga", 0.5001, 0.3342, 0.0542], ["Ga", 0.666, 0.6647, 0.0539], ["Ga", 0.8338, 0.9992, 0.0547], ["Ga", 0.6648, 0.1653, 0.0537], ["Ga", 0.835, 0.5005, 0.0529], ["Ga", 0.9992, 0.8317, 0.0534], ["Ga", 0.001, 0.3348, 0.0553], ["N", 0.0, 0.5, 0.0664], ["N", 0.1667, 0.8333, 0.0664], ["N", 0.0, 0.0, 0.0664], ["N", 0.1667, 0.3333, 0.0664], ["N", 0.3333, 0.6667, 0.0664], ["N", 0.3333, 0.1667, 0.0664], ["N", 0.5, 0.5, 0.0664], ["N", 0.6667, 0.8333, 0.0664], ["N", 0.5, 0.0, 0.0664], ["N", 0.6667, 0.3333, 0.0664], ["N", 0.8333, 0.6667, 0.0664], ["N", 0.8333, 0.1667, 0.0664], ["Ga", 0.0, 0.5, 0.1066], ["Ga", 0.1667, 0.8333, 0.1066], ["Ga", 0.0, 0.0, 0.1066], ["Ga", 0.1667, 0.3333, 0.1066], ["Ga", 0.3333, 0.6667, 0.1066], ["Ga", 0.3333, 0.1667, 0.1066], ["Ga", 0.5, 0.5, 0.1066], ["Ga", 0.6667, 0.8333, 0.1066], ["Ga", 0.5, 0.0, 0.1066], ["Ga", 0.6667, 0.3333, 0.1066], ["Ga", 0.8333, 0.6667, 0.1066], ["Ga", 0.8333, 0.1667, 0.1066], ["N", 0.1667, 0.6667, 0.1198], ["N", 0.3333, 1.0, 0.1198], ["N", 0.1667, 0.1667, 0.1198], ["N", 0.3333, 0.5, 0.1198], ["N", 0.5, 0.8333, 0.1198], ["N", 0.5, 0.3333, 0.1198], ["N", 0.6667, 0.6667, 0.1198], ["N", 0.8333, 1.0, 0.1198], ["N", 0.6667, 0.1667, 0.1198], ["N", 0.8333, 0.5, 0.1198], ["N", 0.0, 0.8333, 0.1198], ["N", 1.0, 0.3333, 0.1198], ["Ga", 0.1667, 0.6667, 0.1599], ["Ga", 0.3333, 1.0, 0.1599], ["Ga", 0.1667, 0.1667, 0.1599], ["Ga", 0.3333, 0.5, 0.1599], ["Ga", 0.5, 0.8333, 0.1599], ["Ga", 0.5, 0.3333, 0.1599], ["Ga", 0.6667, 0.6667, 0.1599], ["Ga", 0.8333, 1.0, 0.1599], ["Ga", 0.6667, 0.1667, 0.1599], ["Ga", 0.8333, 0.5, 0.1599], ["Ga", 0.0, 0.8333, 0.1599], ["Ga", 1.0, 0.3333, 0.1599], ["N", 0.0, 0.5, 0.1731], ["N", 0.1667, 0.8333, 0.1731], ["N", 0.0, 0.0, 0.1731], ["N", 0.1667, 0.3333, 0.1731], ["N", 0.3333, 0.6667, 0.1731], ["N", 0.3333, 0.1667, 0.1731], ["N", 0.5, 0.5, 0.1731], ["N", 0.6667, 0.8333, 0.1731], ["N", 0.5, 0.0, 0.1731], ["N", 0.6667, 0.3333, 0.1731], ["N", 0.8333, 0.6667, 0.1731], ["N", 0.8333, 0.1667, 0.1731], ["Ga", 0.0, 0.5, 0.2132], ["Ga", 0.1667, 0.8333, 0.2132], ["Ga", 0.0, 0.0, 0.2132], ["Ga", 0.1667, 0.3333, 0.2132], ["Ga", 0.3333, 0.6667, 0.2132], ["Ga", 0.3333, 0.1667, 0.2132], ["Ga", 0.5, 0.5, 0.2132], ["Ga", 0.6667, 0.8333, 0.2132], ["Ga", 0.5, 0.0, 0.2132], ["Ga", 0.6667, 0.3333, 0.2132], ["Ga", 0.8333, 0.6667, 0.2132], ["Ga", 0.8333, 0.1667, 0.2132], ["N", 0.1667, 0.6667, 0.2264], ["N", 0.3333, 1.0, 0.2264], ["N", 0.1667, 0.1667, 0.2264], ["N", 0.3333, 0.5, 0.2264], ["N", 0.5, 0.8333, 0.2264], ["N", 0.5, 0.3333, 0.2264], ["N", 0.6667, 0.6667, 0.2264], ["N", 0.8333, 1.0, 0.2264], ["N", 0.6667, 0.1667, 0.2264], ["N", 0.8333, 0.5, 0.2264], ["N", 0.0, 0.8333, 0.2264], ["N", 1.0, 0.3333, 0.2264], ["H", 0.3333, 1.0, 0.2473], ["H", 0.1667, 0.1667, 0.2473], ["H", 0.3333, 0.5, 0.2473], ["H", 0.5, 0.8333, 0.2473], ["H", 0.6667, 0.6667, 0.2473], ["H", 0.6667, 0.1667, 0.2473], ["H", 0.8333, 0.5, 0.2473], ["H", 0.0, 0.8333, 0.2473], ["H", 1.0, 0.3333, 0.2473], ["O", 0.945, 0.4995, 0.6844], ["B", 0.0516, 0.6469, 0.735], ["B", 0.9065, 0.3902, 0.7294], ["O", 0.1905, 0.8879, 0.9638], ["B", 0.758, 0.5109, 0.9499], ["B", 0.6583, 0.2927, 0.8966], ["B", 0.9872, 0.2241, 0.7219], ["O", 0.4241, 0.811, 0.6978], ["N", 0.0968, 0.2774, 0.7957], ["N", 0.1126, 0.7485, 0.6141], ["N", 0.7714, 0.017, 0.8895], ["N", 0.9704, 0.3899, 0.9611], ["Si", 0.3223, 0.8, 0.7226], ["O", 0.2605, 0.2933, 0.7044], ["O", 0.5481, 0.0052, 0.8992], ["O", 0.6353, 0.6258, 0.6535], ["B", 0.4171, 0.2158, 0.6337], ["O", 0.193, 0.348, 0.6151], ["Si", 0.9624, 0.1214, 0.8897], ["O", 0.0361, 0.8967, 0.7023], ["O", 0.6381, 0.7709, 0.7128], ["Si", 0.3665, 0.5336, 0.9456], ["B", 0.6277, 0.6365, 0.7787], ["Si", 0.5069, 0.484, 0.6665], ["N", 0.6816, 0.2621, 0.7878], ["O", 0.9856, 0.3315, 0.7361], ["B", 0.9099, 0.1372, 0.6254], ["B", 0.0143, 0.1848, 0.6711], ["B", 0.6861, 0.0862, 0.8911], ["Si", 0.0039, 0.9657, 0.8452], ["O", 0.8572, 0.8629, 0.6622], ["N", 0.2875, 0.6198, 0.6136], ["O", 0.6723, 0.4086, 0.8853], ["O", 0.9768, 0.395, 0.9139], ["O", 0.9548, 0.4857, 0.8652], ["O", 0.5734, 0.1184, 0.7438], ["B", 0.2498, 0.0856, 0.8141], ["O", 0.3493, 0.5103, 0.7383], ["O", 0.8506, 0.4957, 0.9342], ["O", 0.055, 0.7637, 0.7454], ["O", 0.5661, 0.5401, 0.8977], ["N", 0.5273, 0.4913, 0.7019], ["B", 0.9764, 0.5258, 0.8365], ["Si", 0.642, 0.1446, 0.7128], ["O", 0.0802, 0.2264, 0.9714], ["O", 0.2841, 0.1047, 0.6865], ["N", 0.7534, 0.307, 0.6588], ["N", 0.5542, 0.2139, 0.9186], ["N", 0.5147, 0.135, 0.6914], ["Si", 0.149, 0.6263, 0.6258], ["O", 0.0815, 0.4985, 0.8263], ["N", 0.2975, 0.946, 0.7193], ["Si", 0.6625, 0.6376, 0.7193], ["Si", 0.7982, 0.6456, 0.8278], ["B", 0.0338, 0.0928, 0.7587], ["O", 0.4813, 0.134, 0.6347], ["Si", 0.1299, 0.916, 0.7299], ["Si", 0.5151, 0.7968, 0.9515], ["O", 0.679, 0.5765, 0.854], ["Si", 0.5891, 0.8609, 0.6952], ["Si", 0.2704, 0.0174, 0.9441], ["B", 0.9864, 0.7279, 0.6287], ["N", 0.1371, 0.1798, 0.6627], ["B", 0.5344, 0.255, 0.9451], ["O", 0.9079, 0.1507, 0.6524], ["Si", 0.5713, 0.2301, 0.6615], ["N", 0.6694, 0.8245, 0.9642], ["O", 0.9932, 0.2365, 0.694], ["N", 0.9993, 0.153, 0.9242], ["O", 0.5051, 0.6493, 0.7822], ["B", 0.0396, 0.0584, 0.9377], ["O", 0.3417, 0.9825, 0.9186], ["O", 0.3629, 0.4872, 0.6569], ["O", 0.3367, 0.1579, 0.7944], ["O", 0.4365, 0.4621, 0.9632], ["O", 0.9375, 0.5188, 0.7383], ["O", 0.8363, 0.192, 0.6118], ["N", 0.4795, 0.6711, 0.9244], ["Si", 0.9357, 0.1232, 0.8041], ["O", 0.4712, 0.5206, 0.6094], ["O", 0.7115, 0.846, 0.6155], ["O", 0.0118, 0.0156, 0.8787], ["N", 0.4913, 0.3288, 0.6539], ["N", 0.1421, 0.0432, 0.7515], ["O", 0.6374, 0.3755, 0.9597], ["O", 0.3664, 0.6601, 0.966], ["B", 0.6237, 0.1927, 0.766], ["O", 0.936, 0.0567, 0.8334], ["B", 0.9294, 0.4317, 0.9369], ["O", 0.1435, 0.6165, 0.6586], ["O", 0.7088, 0.3455, 0.6087], ["O", 0.1654, 0.6633, 0.7201], ["B", 0.024, 0.6119, 0.6683], ["O", 0.7034, 0.649, 0.8026], ["O", 0.6163, 0.8527, 0.6629], ["O", 0.802, 0.6673, 0.7021], ["N", 0.9805, 0.7082, 0.6591], ["O", 0.0033, 0.1006, 0.6129], ["O", 0.9846, 0.4654, 0.6173], ["N", 0.7832, 0.3095, 0.7109], ["B", 0.8138, 0.2767, 0.7936], ["Si", 0.921, 0.3516, 0.8817], ["Si", 0.9165, 0.7837, 0.6818], ["N", 0.1467, 0.2379, 0.7737], ["O", 0.6769, 0.0222, 0.7064], ["Si", 0.0564, 0.3048, 0.9448], ["N", 0.7807, 0.6431, 0.9593], ["O", 0.9432, 0.9349, 0.9523], ["O", 0.9367, 0.388, 0.7849], ["O", 0.8903, 0.805, 0.8415], ["Si", 0.7857, 0.7924, 0.9477], ["N", 0.1645, 0.0211, 0.8336], ["O", 0.173, 0.0819, 0.9352], ["B", 0.2342, 0.1943, 0.6853], ["O", 0.9271, 0.0221, 0.7794], ["O", 0.2287, 0.5526, 0.7804], ["N", 0.7327, 0.7821, 0.9126], ["Si", 0.8233, 0.3358, 0.626], ["Si", 0.1659, 0.1936, 0.6283], ["O", 0.995, 0.2612, 0.8735], ["N", 0.659, 0.6087, 0.7524], ["B", 0.3668, 0.0605, 0.6996], ["B", 0.5841, 0.657, 0.9097], ["B", 0.4783, 0.0633, 0.9119], ["Si", 0.2717, 0.1903, 0.7661], ["Si", 0.3907, 0.404, 0.7239], ["O", 0.8192, 0.1698, 0.8079], ["O", 0.4984, 0.9303, 0.9598], ["O", 0.4113, 0.1608, 0.9602], ["Si", 0.7044, 0.7921, 0.6467], ["O", 0.4021, 0.3023, 0.7476], ["O", 0.2131, 0.4271, 0.9351], ["N", 0.2959, 0.1725, 0.6165], ["Si", 0.337, 0.505, 0.6248], ["N", 0.7428, 0.2328, 0.8871], ["O", 0.8719, 0.7085, 0.6148], ["O", 0.3883, 0.7675, 0.7502], ["B", 0.6431, 0.5113, 0.8777], ["Si", 0.0933, 0.4393, 0.7966], ["B", 0.8275, 0.3728, 0.6844], ["O", 0.9784, 0.1119, 0.7336], ["Si", 0.3744, 0.6221, 0.7628], ["B", 0.7465, 0.8943, 0.8994], ["N", 0.9001, 0.5775, 0.8244]]}, "structure_after_r2scan": {"lattice_angstrom": [[9.567, 5.524, 0.0], [-9.567, 5.524, 0.0], [0.0, 0.0, 48.717]], "sites_fractional": [["Ga", 0.9981, 0.5023, 0.5743], ["Ga", 0.1612, 0.8275, 0.5777], ["Ga", 0.9975, 0.0071, 0.5735], ["Ga", 0.1697, 0.3395, 0.5738], ["Ga", 0.3315, 0.666, 0.5755], ["Ga", 0.3302, 0.1659, 0.5783], ["Ga", 0.5, 0.5035, 0.5738], ["Ga", 0.6669, 0.831, 0.5792], ["Ga", 0.499, 0.9997, 0.5797], ["Ga", 0.6687, 0.3371, 0.5731], ["Ga", 0.8389, 0.6758, 0.578], ["Ga", 0.8274, 0.1681, 0.5725], ["N", 0.1655, 0.6656, 0.5617], ["N", 0.3284, 0.9983, 0.5649], ["N", 0.1669, 0.1707, 0.5629], ["N", 0.3316, 0.5011, 0.5607], ["N", 0.502, 0.8315, 0.5643], ["N", 0.4975, 0.3325, 0.5635], ["N", 0.6716, 0.6699, 0.5635], ["N", 0.8291, 0.001, 0.563], ["N", 0.663, 0.167, 0.5615], ["N", 0.8371, 0.5098, 0.5624], ["N", 0.0025, 0.8425, 0.5632], ["N", 0.9999, 0.3352, 0.5628], ["Ga", 0.1673, 0.6671, 0.5222], ["Ga", 0.3328, 0.9994, 0.524], ["Ga", 0.1678, 0.1671, 0.5224], ["Ga", 0.3333, 0.501, 0.5216], ["Ga", 0.5008, 0.8335, 0.5237], ["Ga", 0.4988, 0.3326, 0.5229], ["Ga", 0.6684, 0.6682, 0.5233], ["Ga", 0.8317, 0.9987, 0.5224], ["Ga", 0.6646, 0.1654, 0.522], ["Ga", 0.8343, 0.5024, 0.5224], ["Ga", 0.0009, 0.8339, 0.5229], ["Ga", 0.0006, 0.3343, 0.5221], ["N", 0.0, 0.5, 0.5095], ["N", 0.1667, 0.8333, 0.5095], ["N", 0.0, 0.0, 0.5095], ["N", 0.1667, 0.3333, 0.5095], ["N", 0.3333, 0.6667, 0.5095], ["N", 0.3333, 0.1667, 0.5095], ["N", 0.5, 0.5, 0.5095], ["N", 0.6667, 0.8333, 0.5095], ["N", 0.5, 0.0, 0.5095], ["N", 0.6667, 0.3333, 0.5095], ["N", 0.8333, 0.6667, 0.5095], ["N", 0.8333, 0.1667, 0.5095], ["Ga", 0.0, 0.5, 0.4693], ["Ga", 0.1667, 0.8333, 0.4693], ["Ga", 0.0, 0.0, 0.4693], ["Ga", 0.1667, 0.3333, 0.4693], ["Ga", 0.3333, 0.6667, 0.4693], ["Ga", 0.3333, 0.1667, 0.4693], ["Ga", 0.5, 0.5, 0.4693], ["Ga", 0.6667, 0.8333, 0.4693], ["Ga", 0.5, 0.0, 0.4693], ["Ga", 0.6667, 0.3333, 0.4693], ["Ga", 0.8333, 0.6667, 0.4693], ["Ga", 0.8333, 0.1667, 0.4693], ["N", 0.1667, 0.6667, 0.4562], ["N", 0.3333, 1.0, 0.4562], ["N", 0.1667, 0.1667, 0.4562], ["N", 0.3333, 0.5, 0.4562], ["N", 0.5, 0.8333, 0.4562], ["N", 0.5, 0.3333, 0.4562], ["N", 0.6667, 0.6667, 0.4562], ["N", 0.8333, 1.0, 0.4562], ["N", 0.6667, 0.1667, 0.4562], ["N", 0.8333, 0.5, 0.4562], ["N", 0.0, 0.8333, 0.4562], ["N", 1.0, 0.3333, 0.4562], ["Ga", 0.1667, 0.6667, 0.416], ["Ga", 0.3333, 1.0, 0.416], ["Ga", 0.1667, 0.1667, 0.416], ["Ga", 0.3333, 0.5, 0.416], ["Ga", 0.5, 0.8333, 0.416], ["Ga", 0.5, 0.3333, 0.416], ["Ga", 0.6667, 0.6667, 0.416], ["Ga", 0.8333, 1.0, 0.416], ["Ga", 0.6667, 0.1667, 0.416], ["Ga", 0.8333, 0.5, 0.416], ["Ga", 0.0, 0.8333, 0.416], ["Ga", 1.0, 0.3333, 0.416], ["N", 0.0, 0.5, 0.4029], ["N", 0.1667, 0.8333, 0.4029], ["N", 0.0, 0.0, 0.4029], ["N", 0.1667, 0.3333, 0.4029], ["N", 0.3333, 0.6667, 0.4029], ["N", 0.3333, 0.1667, 0.4029], ["N", 0.5, 0.5, 0.4029], ["N", 0.6667, 0.8333, 0.4029], ["N", 0.5, 0.0, 0.4029], ["N", 0.6667, 0.3333, 0.4029], ["N", 0.8333, 0.6667, 0.4029], ["N", 0.8333, 0.1667, 0.4029], ["Ga", 0.0, 0.5, 0.3627], ["Ga", 0.1667, 0.8333, 0.3627], ["Ga", 0.0, 0.0, 0.3627], ["Ga", 0.1667, 0.3333, 0.3627], ["Ga", 0.3333, 0.6667, 0.3627], ["Ga", 0.3333, 0.1667, 0.3627], ["Ga", 0.5, 0.5, 0.3627], ["Ga", 0.6667, 0.8333, 0.3627], ["Ga", 0.5, 0.0, 0.3627], ["Ga", 0.6667, 0.3333, 0.3627], ["Ga", 0.8333, 0.6667, 0.3627], ["Ga", 0.8333, 0.1667, 0.3627], ["N", 0.1667, 0.6667, 0.3495], ["N", 0.3333, 1.0, 0.3495], ["N", 0.1667, 0.1667, 0.3495], ["N", 0.3333, 0.5, 0.3495], ["N", 0.5, 0.8333, 0.3495], ["N", 0.5, 0.3333, 0.3495], ["N", 0.6667, 0.6667, 0.3495], ["N", 0.8333, 1.0, 0.3495], ["N", 0.6667, 0.1667, 0.3495], ["N", 0.8333, 0.5, 0.3495], ["N", 0.0, 0.8333, 0.3495], ["N", 1.0, 0.3333, 0.3495], ["H", 0.3333, 1.0, 0.3286], ["H", 0.1667, 0.1667, 0.3286], ["H", 0.3333, 0.5, 0.3286], ["H", 0.5, 0.8333, 0.3286], ["H", 0.6667, 0.6667, 0.3286], ["H", 0.6667, 0.1667, 0.3286], ["H", 0.8333, 0.5, 0.3286], ["H", 0.0, 0.8333, 0.3286], ["H", 1.0, 0.3333, 0.3286], ["Ga", 0.0039, 0.4842, 0.9966], ["Ga", 0.1693, 0.8377, 0.9994], ["Ga", 0.9987, 0.9991, 0.0024], ["Ga", 0.1619, 0.3246, 0.0038], ["Ga", 0.3329, 0.6644, 0.0033], ["Ga", 0.343, 0.1666, 0.0024], ["Ga", 0.4947, 0.5009, 0.9984], ["Ga", 0.6706, 0.8345, 0.0032], ["Ga", 0.5037, 0.9939, 0.9984], ["Ga", 0.6665, 0.3351, 0.0017], ["Ga", 0.8281, 0.6656, 0.999], ["Ga", 0.8315, 0.1641, 0.9906], ["N", 0.1633, 0.6657, 0.0109], ["N", 0.3391, 0.9983, 0.0131], ["N", 0.1719, 0.158, 0.0138], ["N", 0.3304, 0.4961, 0.0141], ["N", 0.5005, 0.8312, 0.0147], ["N", 0.5009, 0.3386, 0.013], ["N", 0.6623, 0.6601, 0.0138], ["N", 0.8371, 0.9995, 0.0141], ["N", 0.6597, 0.1659, 0.0117], ["N", 0.839, 0.5007, 0.0102], ["N", 0.9979, 0.8298, 0.012], ["N", 0.9993, 0.3289, 0.0146], ["Ga", 0.1646, 0.6654, 0.0524], ["Ga", 0.3354, 0.9995, 0.0532], ["Ga", 0.167, 0.1653, 0.0542], ["Ga", 0.3334, 0.4994, 0.0538], ["Ga", 0.5005, 0.8343, 0.0541], ["Ga", 0.5007, 0.335, 0.0535], ["Ga", 0.6658, 0.6656, 0.0534], ["Ga", 0.8342, 0.0022, 0.0533], ["Ga", 0.6666, 0.1656, 0.052], ["Ga", 0.8354, 0.5004, 0.0523], ["Ga", 0.9992, 0.8327, 0.053], ["Ga", 0.9978, 0.332, 0.0531], ["N", 0.0, 0.5, 0.0664], ["N", 0.1667, 0.8333, 0.0664], ["N", 0.0, 0.0, 0.0664], ["N", 0.1667, 0.3333, 0.0664], ["N", 0.3333, 0.6667, 0.0664], ["N", 0.3333, 0.1667, 0.0664], ["N", 0.5, 0.5, 0.0664], ["N", 0.6667, 0.8333, 0.0664], ["N", 0.5, 0.0, 0.0664], ["N", 0.6667, 0.3333, 0.0664], ["N", 0.8333, 0.6667, 0.0664], ["N", 0.8333, 0.1667, 0.0664], ["Ga", 0.0, 0.5, 0.1066], ["Ga", 0.1667, 0.8333, 0.1066], ["Ga", 0.0, 0.0, 0.1066], ["Ga", 0.1667, 0.3333, 0.1066], ["Ga", 0.3333, 0.6667, 0.1066], ["Ga", 0.3333, 0.1667, 0.1066], ["Ga", 0.5, 0.5, 0.1066], ["Ga", 0.6667, 0.8333, 0.1066], ["Ga", 0.5, 0.0, 0.1066], ["Ga", 0.6667, 0.3333, 0.1066], ["Ga", 0.8333, 0.6667, 0.1066], ["Ga", 0.8333, 0.1667, 0.1066], ["N", 0.1667, 0.6667, 0.1198], ["N", 0.3333, 1.0, 0.1198], ["N", 0.1667, 0.1667, 0.1198], ["N", 0.3333, 0.5, 0.1198], ["N", 0.5, 0.8333, 0.1198], ["N", 0.5, 0.3333, 0.1198], ["N", 0.6667, 0.6667, 0.1198], ["N", 0.8333, 1.0, 0.1198], ["N", 0.6667, 0.1667, 0.1198], ["N", 0.8333, 0.5, 0.1198], ["N", 0.0, 0.8333, 0.1198], ["N", 1.0, 0.3333, 0.1198], ["Ga", 0.1667, 0.6667, 0.1599], ["Ga", 0.3333, 1.0, 0.1599], ["Ga", 0.1667, 0.1667, 0.1599], ["Ga", 0.3333, 0.5, 0.1599], ["Ga", 0.5, 0.8333, 0.1599], ["Ga", 0.5, 0.3333, 0.1599], ["Ga", 0.6667, 0.6667, 0.1599], ["Ga", 0.8333, 1.0, 0.1599], ["Ga", 0.6667, 0.1667, 0.1599], ["Ga", 0.8333, 0.5, 0.1599], ["Ga", 0.0, 0.8333, 0.1599], ["Ga", 1.0, 0.3333, 0.1599], ["N", 0.0, 0.5, 0.1731], ["N", 0.1667, 0.8333, 0.1731], ["N", 0.0, 0.0, 0.1731], ["N", 0.1667, 0.3333, 0.1731], ["N", 0.3333, 0.6667, 0.1731], ["N", 0.3333, 0.1667, 0.1731], ["N", 0.5, 0.5, 0.1731], ["N", 0.6667, 0.8333, 0.1731], ["N", 0.5, 0.0, 0.1731], ["N", 0.6667, 0.3333, 0.1731], ["N", 0.8333, 0.6667, 0.1731], ["N", 0.8333, 0.1667, 0.1731], ["Ga", 0.0, 0.5, 0.2132], ["Ga", 0.1667, 0.8333, 0.2132], ["Ga", 0.0, 0.0, 0.2132], ["Ga", 0.1667, 0.3333, 0.2132], ["Ga", 0.3333, 0.6667, 0.2132], ["Ga", 0.3333, 0.1667, 0.2132], ["Ga", 0.5, 0.5, 0.2132], ["Ga", 0.6667, 0.8333, 0.2132], ["Ga", 0.5, 0.0, 0.2132], ["Ga", 0.6667, 0.3333, 0.2132], ["Ga", 0.8333, 0.6667, 0.2132], ["Ga", 0.8333, 0.1667, 0.2132], ["N", 0.1667, 0.6667, 0.2264], ["N", 0.3333, 1.0, 0.2264], ["N", 0.1667, 0.1667, 0.2264], ["N", 0.3333, 0.5, 0.2264], ["N", 0.5, 0.8333, 0.2264], ["N", 0.5, 0.3333, 0.2264], ["N", 0.6667, 0.6667, 0.2264], ["N", 0.8333, 1.0, 0.2264], ["N", 0.6667, 0.1667, 0.2264], ["N", 0.8333, 0.5, 0.2264], ["N", 0.0, 0.8333, 0.2264], ["N", 1.0, 0.3333, 0.2264], ["H", 0.3333, 1.0, 0.2473], ["H", 0.1667, 0.1667, 0.2473], ["H", 0.3333, 0.5, 0.2473], ["H", 0.5, 0.8333, 0.2473], ["H", 0.6667, 0.6667, 0.2473], ["H", 0.6667, 0.1667, 0.2473], ["H", 0.8333, 0.5, 0.2473], ["H", 0.0, 0.8333, 0.2473], ["H", 1.0, 0.3333, 0.2473], ["O", 0.9452, 0.5171, 0.6847], ["B", 0.0567, 0.6638, 0.7357], ["B", 0.9118, 0.4069, 0.7306], ["O", 0.1899, 0.9067, 0.9642], ["B", 0.766, 0.5298, 0.9507], ["B", 0.6661, 0.321, 0.8996], ["B", 0.9994, 0.2483, 0.7222], ["O", 0.4292, 0.8269, 0.6982], ["N", 0.096, 0.2928, 0.7956], ["N", 0.1111, 0.75, 0.6135], ["N", 0.779, 0.0475, 0.8908], ["N", 0.0214, 0.4376, 0.9589], ["Si", 0.3279, 0.8158, 0.7233], ["O", 0.2704, 0.3097, 0.7053], ["O", 0.5549, 0.031, 0.8994], ["O", 0.6382, 0.6384, 0.6537], ["B", 0.422, 0.2259, 0.6348], ["O", 0.1981, 0.3543, 0.6154], ["Si", 0.9686, 0.1504, 0.8899], ["O", 0.044, 0.9128, 0.7024], ["O", 0.6434, 0.7851, 0.712], ["Si", 0.3808, 0.5566, 0.9431], ["B", 0.6344, 0.6541, 0.7788], ["Si", 0.5124, 0.4968, 0.6674], ["N", 0.6888, 0.2903, 0.7868], ["O", 0.9917, 0.3495, 0.7373], ["B", 0.9179, 0.1482, 0.6266], ["B", 0.0292, 0.211, 0.6721], ["B", 0.6937, 0.1155, 0.8928], ["Si", 0.9996, 0.983, 0.8456], ["O", 0.8624, 0.8771, 0.662], ["N", 0.2873, 0.6234, 0.6136], ["O", 0.6859, 0.448, 0.893], ["O", 0.9964, 0.4432, 0.9113], ["O", 0.9447, 0.502, 0.8622], ["O", 0.5827, 0.1277, 0.7451], ["B", 0.2467, 0.1023, 0.8154], ["O", 0.3581, 0.5291, 0.7383], ["O", 0.8632, 0.5113, 0.9383], ["O", 0.0597, 0.7805, 0.7459], ["O", 0.5776, 0.5829, 0.8928], ["N", 0.5344, 0.5058, 0.7024], ["B", 0.987, 0.552, 0.8349], ["Si", 0.6501, 0.1588, 0.7139], ["O", 0.1383, 0.2715, 0.9681], ["O", 0.2927, 0.1203, 0.6872], ["N", 0.759, 0.3188, 0.6597], ["N", 0.5545, 0.234, 0.9194], ["N", 0.5219, 0.151, 0.693], ["Si", 0.1508, 0.6319, 0.6262], ["O", 0.0924, 0.5217, 0.8264], ["N", 0.3034, 0.9613, 0.7202], ["Si", 0.6692, 0.6541, 0.7195], ["Si", 0.8088, 0.6664, 0.8274], ["B", 0.0385, 0.1116, 0.7582], ["O", 0.4854, 0.1438, 0.6366], ["Si", 0.1358, 0.9328, 0.7305], ["Si", 0.5201, 0.8149, 0.9518], ["O", 0.6916, 0.571, 0.8521], ["Si", 0.5939, 0.8763, 0.6952], ["Si", 0.2712, 0.0331, 0.9438], ["B", 0.9893, 0.7372, 0.6289], ["N", 0.146, 0.1954, 0.6639], ["B", 0.5341, 0.2749, 0.9458], ["O", 0.9227, 0.1759, 0.6531], ["Si", 0.5769, 0.2437, 0.663], ["N", 0.6708, 0.8361, 0.9647], ["O", 0.0124, 0.2706, 0.6943], ["N", 0.0145, 0.1829, 0.9239], ["O", 0.5107, 0.6647, 0.7826], ["B", 0.0472, 0.0832, 0.9378], ["O", 0.3457, 0.0005, 0.9188], ["O", 0.3672, 0.4971, 0.6573], ["O", 0.3346, 0.1759, 0.7958], ["O", 0.4516, 0.487, 0.9611], ["O", 0.9419, 0.5361, 0.7386], ["O", 0.8395, 0.1961, 0.6123], ["N", 0.4921, 0.7009, 0.9233], ["Si", 0.9346, 0.1394, 0.8029], ["O", 0.4735, 0.5294, 0.6093], ["O", 0.7152, 0.8538, 0.6155], ["O", 0.0114, 0.0409, 0.8782], ["N", 0.4983, 0.343, 0.6542], ["N", 0.1483, 0.0613, 0.7515], ["O", 0.639, 0.3935, 0.9599], ["O", 0.37, 0.6726, 0.9649], ["B", 0.6286, 0.2087, 0.7666], ["O", 0.9298, 0.068, 0.8319], ["B", 0.9595, 0.4679, 0.9366], ["O", 0.1453, 0.6262, 0.6589], ["O", 0.7141, 0.3487, 0.6089], ["O", 0.1701, 0.6803, 0.7204], ["B", 0.0289, 0.6275, 0.6689], ["O", 0.7123, 0.669, 0.8025], ["O", 0.6202, 0.8673, 0.6627], ["O", 0.808, 0.684, 0.702], ["N", 0.9885, 0.726, 0.6592], ["O", 0.0082, 0.1073, 0.6142], ["O", 0.9879, 0.4691, 0.6174], ["N", 0.7903, 0.3242, 0.7118], ["B", 0.8181, 0.2995, 0.7933], ["Si", 0.9253, 0.3806, 0.8815], ["Si", 0.9234, 0.8008, 0.6821], ["N", 0.1504, 0.2562, 0.7731], ["O", 0.6847, 0.0377, 0.706], ["Si", 0.0908, 0.338, 0.9437], ["N", 0.7896, 0.6643, 0.9591], ["O", 0.9479, 0.9626, 0.9536], ["O", 0.9431, 0.4124, 0.7858], ["O", 0.8861, 0.8201, 0.8436], ["Si", 0.7926, 0.8143, 0.9481], ["N", 0.16, 0.0331, 0.8344], ["O", 0.1728, 0.0923, 0.933], ["B", 0.2425, 0.2091, 0.6866], ["O", 0.9276, 0.0406, 0.7779], ["O", 0.2336, 0.5674, 0.7801], ["N", 0.7471, 0.8124, 0.9128], ["Si", 0.8263, 0.3401, 0.6272], ["Si", 0.1716, 0.2015, 0.6296], ["O", 0.9965, 0.287, 0.8731], ["N", 0.6639, 0.6265, 0.7525], ["B", 0.3739, 0.0762, 0.7009], ["B", 0.5973, 0.6912, 0.908], ["B", 0.4824, 0.0848, 0.9124], ["Si", 0.2744, 0.2084, 0.7669], ["Si", 0.3993, 0.4204, 0.7251], ["O", 0.8187, 0.187, 0.8062], ["O", 0.4968, 0.9431, 0.9605], ["O", 0.4088, 0.1775, 0.9604], ["Si", 0.708, 0.8047, 0.6472], ["O", 0.4083, 0.3191, 0.749], ["O", 0.2373, 0.452, 0.9284], ["N", 0.3012, 0.1807, 0.6171], ["Si", 0.3406, 0.5128, 0.6253], ["N", 0.7495, 0.2626, 0.8891], ["O", 0.8743, 0.717, 0.6149], ["O", 0.3945, 0.7831, 0.7505], ["B", 0.6569, 0.5367, 0.8779], ["Si", 0.0991, 0.4566, 0.797], ["B", 0.8331, 0.3873, 0.6854], ["O", 0.9894, 0.1323, 0.7322], ["Si", 0.3802, 0.6378, 0.7632], ["B", 0.7583, 0.9261, 0.9007], ["N", 0.925, 0.6164, 0.8216]]}, "definitions": "The barrier for holes is the channel's valence edge less the insulator's, and that for electrons is the insulator's conduction edge less the channel's. By our own rule, the glass's valence edge passes over one filled level for every 20 anions, which in oxides usually puts it 0.2 to 0.7 eV under the highest, and with nitrogen can put it further. Its conduction edge passes over up to as many empty levels that are spread over fewer than ten atoms.", "notes_on_the_results": {"why_null": "Most of this design's stacks have no gap, so charge can cross their interfaces and pin the line-up. The mean barriers are left null, as are those of each stack with no gap."}, "run_times": ["r²SCAN and HSE06 on the channel's crystal (4 atoms): 11 s on 16 vCPUs (Intel Xeon).", "melt, quench and vibrations of the glass with PET-MAD, 6 runs (126 atoms): 2,983 to 3,091 s each on 4 vCPUs (AMD EPYC).", "r²SCAN relaxation of the glass in the DFT code, 6 runs (126 atoms): 103 to 476 s each on 16 vCPUs (AMD EPYC).", "levels of the glass in the DFT code, once with HSE06 and twice with dielectric-dependent PBE0, 6 runs (126 atoms): 282 to 423 s each on 16 vCPUs (AMD EPYC, Intel Xeon).", "melt and quench of the insulator on the channel with PET-MAD, 10 runs (312 atoms): 1,019 to 1,693 s each on 16 vCPUs (AMD EPYC, Intel Xeon).", "r²SCAN relaxation of the stack in the DFT code, 10 runs (402 atoms): 353 to 1,371 s each on 16 vCPUs (AMD EPYC, Intel Xeon)."]}